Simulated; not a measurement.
{"series": "HCl splitting across the bonds of amorphous Al₃O₃N", "what_changes": "the bond", "about": "These values are gathered from the members' own records, and the series may have further members that aren't given here. A pair of members is compared in the methods that have both. The methods disagree on it if two put it in opposite orders, each by more than any stated margin, and it's otherwise too close to tell if one is within that margin. Signs are counted likewise. A percentage is null where the mean size is within the margin. Agreement between methods doesn't show that they're right.", "quantities": [{"quantity": "the lowest energy of reaction, in eV", "methods_and_checks": ["Plane-wave PAW DFT in VASP 6.6.1, at Γ, in periodic amorphous cells with no surface, which a learned potential quenched or annealed and DFT relaxed. The learned potential PET-MAD searched the bonds, and r²SCAN+rVV10 repeated a few. The other methods are single points at its structures. A molecule H–Y splits across a bond M–X, to give M–Y and X–H. It reacts, with no second one to help it, and energies have no zero-point term. A top is a path's highest saddle, and its barrier counts from the lowest minimum found before it, inside the film. A lowest value is among the few bonds that DFT repeated, and a typical one is a mean over about three near the potential's median. Energies over the free gas include the strain of making room in a cell of fixed volume, which a surface would spare, and which can outweigh the bonds' own energies in a dense film or for a large molecule. At a metal, Y usually ends among several cations, of which M is only one and needn't be the nearest, so a film's different bonds can give much the same products. In a silicate X may have no second Si, so that the reaction there cuts no bridge between two Si. These reactions missed our thin check against measurements: the lowest energies of reaction were about 1.1 eV (530%) too low, the measured ones lay between our lowest and typical ones, and one of three orders was wrong. In small molecules all four functionals put such tops about 0.2 eV (15%) under CCSD(T)'s, so their agreement doesn't bound the error. A typical value is also unsure by about 0.2 eV (11 to 27%), from the choice of bonds. In films with a metal, a harder search moved values by up to 0.4 eV (about half their size), and a large molecule's typical ones by far more."], "members": [{"member": "Al–N", "note": "With the gas taken from the path's start, the film relaxes to a form 1.24 eV over its first, so energies over the bare film may be too high by as much.", "r²SCAN+rVV10": -0.12, "r²SCAN": 0.23, "rev-vdW-DF2": 0.09, "PBE0-D3(BJ)": -0.38}, {"member": "Al–O", "note": "M and X stay bonded.", "r²SCAN+rVV10": 0.11, "r²SCAN": 0.46, "rev-vdW-DF2": 0.39, "PBE0-D3(BJ)": -0.11}], "agreement": {"margin": 0.1, "all methods": {"on_each_member's_sign": {"agree": 0, "disagree": 2}, "on_each_pair's_order": {"agree": 1, "disagree": 0}}, "r²SCAN against r²SCAN+rVV10": {"on_each_member's_sign": {"agree": 1, "disagree": 1}, "on_each_pair's_order": {"agree": 1, "disagree": 0}, "mean_difference": 0.35, "mean_absolute_difference_as_percent_of_the_mean_size": 304.3, "mean_absolute_difference_in_changes_between_members_as_percent_of_their_mean_size": 0.0}, "rev-vdW-DF2 against r²SCAN+rVV10": {"on_each_member's_sign": {"agree": 1, "disagree": 0, "too_close_to_tell": 1}, "on_each_pair's_order": {"agree": 1, "disagree": 0}, "mean_difference": 0.245, "mean_absolute_difference_as_percent_of_the_mean_size": 213.0, "mean_absolute_difference_in_changes_between_members_as_percent_of_their_mean_size": 30.4}, "PBE0-D3(BJ) against r²SCAN+rVV10": {"on_each_member's_sign": {"agree": 1, "disagree": 1}, "on_each_pair's_order": {"agree": 1, "disagree": 0}, "mean_difference": -0.24, "mean_absolute_difference_as_percent_of_the_mean_size": 208.7, "mean_absolute_difference_in_changes_between_members_as_percent_of_their_mean_size": 17.4}}}, {"quantity": "a typical energy of reaction, in eV", "methods_and_checks": ["Plane-wave PAW DFT in VASP 6.6.1, at Γ, in periodic amorphous cells with no surface, which a learned potential quenched or annealed and DFT relaxed. The learned potential PET-MAD searched the bonds, and r²SCAN+rVV10 repeated a few. The other methods are single points at its structures. A molecule H–Y splits across a bond M–X, to give M–Y and X–H. It reacts, with no second one to help it, and energies have no zero-point term. A top is a path's highest saddle, and its barrier counts from the lowest minimum found before it, inside the film. A lowest value is among the few bonds that DFT repeated, and a typical one is a mean over about three near the potential's median. Energies over the free gas include the strain of making room in a cell of fixed volume, which a surface would spare, and which can outweigh the bonds' own energies in a dense film or for a large molecule. At a metal, Y usually ends among several cations, of which M is only one and needn't be the nearest, so a film's different bonds can give much the same products. In a silicate X may have no second Si, so that the reaction there cuts no bridge between two Si. These reactions missed our thin check against measurements: the lowest energies of reaction were about 1.1 eV (530%) too low, the measured ones lay between our lowest and typical ones, and one of three orders was wrong. In small molecules all four functionals put such tops about 0.2 eV (15%) under CCSD(T)'s, so their agreement doesn't bound the error. A typical value is also unsure by about 0.2 eV (11 to 27%), from the choice of bonds. In films with a metal, a harder search moved values by up to 0.4 eV (about half their size), and a large molecule's typical ones by far more."], "members": [{"member": "Al–N", "note": "It's over 3 bonds. The potential found a path of this reaction's own at only 13 of 24 random bonds. M and X stay bonded at 1 of them. A doubt at one of them: With the gas taken from the path's start, the film relaxes to a form 0.69 eV over its first, so energies over the bare film may be too high by as much.", "r²SCAN+rVV10": 2.02, "r²SCAN": 2.35, "rev-vdW-DF2": 2.32, "PBE0-D3(BJ)": 1.71}, {"member": "Al–O", "note": "It's over 3 bonds. The potential found a path of this reaction's own at only 10 of 24 random bonds. M and X stay bonded at 3 of them.", "r²SCAN+rVV10": 2.52, "r²SCAN": 2.88, "rev-vdW-DF2": 2.64, "PBE0-D3(BJ)": 2.19}], "agreement": {"margin": 0.1, "all methods": {"on_each_member's_sign": {"agree": 2, "disagree": 0}, "on_each_pair's_order": {"agree": 1, "disagree": 0}}, "r²SCAN against r²SCAN+rVV10": {"on_each_member's_sign": {"agree": 2, "disagree": 0}, "on_each_pair's_order": {"agree": 1, "disagree": 0}, "mean_difference": 0.345, "mean_absolute_difference_as_percent_of_the_mean_size": 15.2, "mean_absolute_difference_in_changes_between_members_as_percent_of_their_mean_size": 6.0}, "rev-vdW-DF2 against r²SCAN+rVV10": {"on_each_member's_sign": {"agree": 2, "disagree": 0}, "on_each_pair's_order": {"agree": 1, "disagree": 0}, "mean_difference": 0.21, "mean_absolute_difference_as_percent_of_the_mean_size": 9.3, "mean_absolute_difference_in_changes_between_members_as_percent_of_their_mean_size": 36.0}, "PBE0-D3(BJ) against r²SCAN+rVV10": {"on_each_member's_sign": {"agree": 2, "disagree": 0}, "on_each_pair's_order": {"agree": 1, "disagree": 0}, "mean_difference": -0.32, "mean_absolute_difference_as_percent_of_the_mean_size": 14.1, "mean_absolute_difference_in_changes_between_members_as_percent_of_their_mean_size": 4.0}}}]}